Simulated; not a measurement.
{"formula": "Sr3Ag8", "space_group": "Immm", "property": "Bader charges", "method": {"name": "r²SCAN, with Bader's analysis of the density", "program": "our DFT code", "known_error": "In our tests on over 100 crystals, our DFT code's and VASP's mean charges of an element differed by 0.01 e in the median, and by about 0.3 e at most, in perchlorates, where our DFT code's match a calculation with all the electrons."}, "notes": ["Sites are numbered by element in the order of the structure's list, and are given only where an element's atoms differ by 0.05 e or more.", "A Bader charge is not an oxidation state: in a salt it's usually smaller, and in an alloy it also counts how the atoms share the space.", "Our own script averages the atoms' charges, and gives any maximum of the density on a bond between two like atoms of a non-metal or metalloid to those atoms.", "Electrons between the atoms, as in an electride, count as an atom's unless the density has a maximum there."], "structure": {"cell": {"a": 4.125, "b": 4.636, "c": 28.898}, "sites": [["Sr", "2a", 0, 0, 0], ["Sr", "4j", 0.5, 0, 0.3541], ["Ag", "4i", 0, 0, 0.255], ["Ag", "4i", 0, 0, 0.4524], ["Ag", "4j", 0.5, 0, 0.0968], ["Ag", "4j", 0.5, 0, 0.1909]], "relaxed_in": "r²SCAN", "starting_structure": "a calculated one from the Alexandria database"}, "values": {"mean_charges_e": {"Sr": 1.41, "Ag": -0.53}, "charges_of_unlike_sites_e": {"Ag1": -0.24, "Ag2": -0.69, "Ag3": -0.68, "Ag4": -0.51}, "mean_basin_volumes_Å3": {"Sr": 20.6, "Ag": 26.8}}, "ground_state": {"method": "r²SCAN", "program": "our DFT code", "energy_above_hull_meV_per_atom": 45, "magnetic_order": "none"}, "run_times": {"this_property": ["Our DFT code, r²SCAN single point with Bader charges (11 atoms, 432 k-points): 19 s on 16 vCPUs (Intel Xeon)."]}}